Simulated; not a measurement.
{"formula": "BaSr12", "space_group": "I4/m", "property": "magnetic moments under pressure", "method": {"name": "r²SCAN, from cells of slightly less and more volume with the shape and atoms relaxed, at 0 K", "program": "dft", "known_error": "In our tests of r²SCAN on three strongly magnetic metals, the net moment's fall with pressure was within 12% of the measured one in two of them, but three times too small in YFe₂, and in 29 crystals whose d ln m/d ln V was 1 or more, another meta-GGA found no magnetic order in half, and typically differed by a factor of two in the rest."}, "caution": "Some of these results are doubtful; see the notes after them.", "values": {"log_moment_slope_with_log_volume": -0.03, "hydrostatic_bulk_modulus_GPa": 11.7}, "structure": {"cell": {"a": 15.739, "c": 6.097}, "sites": [["Ba", "2a", 0, 0, 0], ["Sr", "8h", 0.0754, 0.3842, 0], ["Sr", "8h", 0.1554, 0.7677, 0], ["Sr", "8h", 0.305, 0.5376, 0]], "relaxed_in": "r²SCAN", "starting_structure": "a guess, made by putting other elements into another crystal's structure, and relaxing or resizing it with learned potentials"}, "ground_state": {"method": "r²SCAN", "program": "dft", "energy_above_hull_meV_per_atom": 10, "magnetic_order": "ferromagnetic"}, "notes_on_the_results": {"notes": ["With 2% less and more volume (steps of 0.02 in ln V), and the shape and atoms relaxed, in the same magnetic order, the pressure changes by +0.24 and −0.23 GPa, which is a bulk modulus of 11.7 GPa. Each 1% of volume changes a by 0.27% and c by 0.46%.", "The integral of the spin density's size, which is 0.29 μB per atom, changes by −0.19% when squeezed and by −0.31% when stretched, so d ln m/d ln V is −0.03. The net moment changes by −0.066 and +0.050 μB per formula unit.", "Its elastic constants didn't settle whether the structure is mechanically stable, and these results are for it with its symmetry kept.", "The remaining notes are on the crystal's structure and ground state.", "DFT often gives a metal weak moments that the real one lacks, so this one's may not be real."]}, "run_times": {"this_property": ["r²SCAN relaxation in a fixed cell, 7 runs (13 atoms, 160 k-points, spin-polarised): from 76 s (1 step) to 2.0 min (2 steps) on 16 vCPUs (AMD EPYC), summing to 11 min."]}}